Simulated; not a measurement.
{"formula": "MoFe2", "space_group": "Fd-3m", "property": "relaxed structure and formation energy", "method": {"name": "r²SCAN", "program": "dft", "known_error": "On magnetic metals in our tests, it missed measured formation enthalpies by 0.08 eV per atom and volumes by 2% on average. Its competing phases and elements may have used any of our builds. Put on one zero, their energies agreed within 0.13 meV per atom in nine of ten, but about one magnetic run in fifty ended in another state."}, "notes": ["A learned potential took the relaxation's first steps, and DFT finished it. No distortion of lower symmetry was looked for, except any that an order of spins or orbitals brings, so the crystal may be unstable against one.", "The hull is built from a list of measured and predicted phases of these elements, in the same method. Most of those were relaxed by a learned potential and then loosely by DFT, which in a few left the potential's cell as it was.", "In our tests the cohesive energies of 22 transition metals missed by 0.4 eV per atom on average, and a compound carries its elements' errors in proportion.", "The states at the Fermi level are averaged over about 0.1 eV.", "The formation energy is relative to bcc Mo and ferromagnetic bcc Fe.", "r²SCAN puts the magnetic metals Cr, Fe and Co too low in energy beside many of their compounds, so one that has been made can seem unstable, most of all where that element is among its competing phases. In our tests, the formation energies of CoSb, Co₂P, Zr₂Co, HfCo₂, FeGe, FeSi and Cr₃Si lay about 0.1 to 0.2 eV per atom above measured ones, but those of Pt's alloys with Cr or Fe (CrPt₃, FePt, FePt₃ and Fe₃Pt) lay about as far below.", "r²SCAN can give a metal moments that are too large, or that the real one lacks, and can choose the wrong order."], "values": {"formation_energy_eV_per_atom": 0.149, "energy_above_hull_meV_per_atom": 149, "cohesive_energy_eV_per_atom": 4.84, "band_gap_eV": 0.0, "states_at_fermi_level_per_eV_per_atom": 1.0, "unenhanced_sommerfeld_coefficient_mJ_per_K2_per_mol_of_atoms": 2.37, "density_g_per_cm3": 8.85, "volume_Å3_per_atom": 12.99, "magnetic_order": "ferromagnetic", "kind_of_order_is_decided_in_this_method": true, "net_moment_μB_per_formula_unit": 5.31, "dimensions_of_bonding": 3, "is_polar": false, "nearest_neighbours_Å": {"Fe–Fe": 2.4, "Mo–Fe": 2.81}, "neighbours": {"Mo": "12 Fe at 2.81 Å and 4 Mo at 2.94 Å", "Fe": "6 Fe at 2.40 Å and 6 Mo at 2.81 Å [icosahedron]"}, "lowest_mixture_of_other_formulas": [{"formula": "Fe", "share_of_atoms": 0.667}, {"formula": "Mo", "share_of_atoms": 0.333}], "energy_above_that_mixture_meV_per_atom": 149}, "structure": {"origin_choice": 2, "cell": {"a": 6.78}, "sites": [["Mo", "8a", 0.125, 0.125, 0.125], ["Fe", "16d", 0.5, 0.5, 0.5]], "relaxed_in": "r²SCAN", "before_relaxation": {"source": "a calculated one from the Open Quantum Materials Database", "space_group": "Fd-3m", "origin_choice": 2, "cell": {"a": 6.633}, "sites": [["Mo", "8a", 0.125, 0.125, 0.125], ["Fe", "16d", 0.5, 0.5, 0.5]]}}, "notes_on_the_results": {"notes": ["Another structure of this formula, one from the Materials Project in space group P6_3/mmc, lies 8 meV per atom below the crystal. That structure has a formation energy of 0.141 eV per atom and 13.1 Å³ per atom, and is listed with 12 atoms in its primitive cell. On its own mesh of k-points, that structure's gap is zero in r²SCAN. The Materials Project or the COD lists a sample in that space group."]}, "run_times": {"relaxation_and_ground_state": ["The learned potential PET-OMat, first guess at the structure, which DFT may not use (6 atoms): 15 s on 4 vCPUs (AMD EPYC).", "r²SCAN single point, 10 runs: from 4 s (6 atoms, 5×5×5 k-mesh, spin-polarised) to 28 s (12 atoms, 256 k-points, spin-polarised, light settings) on 4 vCPUs, summing to 2.1 min.", "r²SCAN single point (12 atoms, 864 k-points, spin-polarised): 27 s on 16 vCPUs (Intel Xeon).", "r²SCAN relaxation (6 atoms, 8×8×8 k-mesh, spin-polarised, 9 steps): 11 s on 4 vCPUs (AMD EPYC).", "r²SCAN relaxation, 2 runs (12 atoms, 256 k-points, spin-polarised, 8 steps): 10 to 30 s each on 16 vCPUs.", "r²SCAN single point with band energies (6 atoms, 12×12×12 k-mesh, bands at 108 k-points, spin-polarised): 24 s on 4 vCPUs (Intel Xeon).", "Together these used 29 vCPU-minutes."]}}